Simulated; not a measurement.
{"formula": "Hf2N2Se", "space_group": "P6_3/mmc", "property": "point defect", "of": {"defect": "N on Se's site"}, "method": {"name": "HSE06 supercell at one k-point, with the atoms held where r²SCAN left them after a search in PBEsol, and corrected for its size", "program": "VASP 6.6.1, with our DFT code for the band gap and the permittivities, and pydefect 0.10.1 for the correction"}, "notes": ["Charges from +1 to −1 were calculated, in a supercell of 70 atoms whose images lie 9.6 Å apart. There, at one mean-value k-point, away from Γ, VASP relaxed nine defect structures with PBEsol, and then, with r²SCAN, the best at each charge that the defect held. A relaxation stops, often at its first step in the second functional, once it is predicted to gain under 4 meV more in the first or 8 meV in the second, and that gain is counted. One that runs out of steps may have up to 50 meV left. The size correction (after Kumagai and Oba) uses a static permittivity of 18 to 28 by axis.", "Only the nearest neighbours are listed, so longer bonds may be left out.", "A shallow level's depth isn't the hybrid's own, since the model takes its mass and permittivity from the study in r²SCAN."], "caution": "Some of these results are doubtful; see the notes after them.", "structure": {"cell": {"a": 3.616, "c": 13.185}, "sites": [["Hf", "4f", "1/3", "2/3", 0.0981], ["N", "4f", "1/3", "2/3", 0.5659], ["Se", "2b", 0, 0, 0.25]], "relaxed_in": "r²SCAN", "starting_structure": "a calculated one from the Open Quantum Materials Database"}, "values": {"host_band_gap_eV": 1.47, "stable_charges": [0, -1], "transition_levels": [{"charges": "0/-1", "above_valence_band_eV": 0.01, "below_conduction_band_eV": 1.46, "kind": "shallow acceptor"}]}, "ground_state": {"method": "r²SCAN", "program": "our DFT code", "energy_above_hull_meV_per_atom": 0, "magnetic_order": "none"}, "notes_on_the_results": {"notes": ["VASP then ran HSE06 on two of the defect's structures and on the perfect cell, with the atoms held. Those are the states that were stable in r²SCAN or might become so, and the hybrid hasn't tested any other charge. The valence-band top is the perfect cell's highest level, moved by r²SCAN's step from its k-point to the true top, and the gap of 1.5 eV is HSE06's by our DFT code. These values leave out spin–orbit coupling, which narrows the ground state's gap by 0.04 eV.", "As the Fermi level rises through the gap, the defect's charge goes from 0 to −1. (0/−1) is shallow: no deeper state of its hole was found, and a hydrogen-like model with a calculated band mass of 0.44 free-electron masses binds it by roughly 0.014 eV. No positive state was found to be stable in the gap.", "Counting from the valence-band top, the study from r²SCAN's energies, in the same gap, has (0/−1) shallow, about 0.014 eV from the valence-band top by a hydrogen-like model.", "At a charge of −1, it has 3 Hf at 2.11 Å and 3 N at 2.71 Å, where Se had 6 Hf at 2.89 Å and 6 N at 3.20 Å (of which 3 Hf are now 3.68 Å away and 3 N are now 3.90 Å away), and lies 0.9 Å off the site.", "In HSE06 some of the charge is in a band at a charge of 0, so that state is left out.", "These further numbers aren't settled. A state at a charge of 0 isn't counted, since some of the charge is in a band. If it is counted, then by HSE06's own states, at 0 and −1, (0/−1) lies 0.19 eV inside the valence band. The energy of so spread a hole depends on the cell. At its one k-point, the perfect crystal's highest filled level lies 0.39 eV below the valence-band top, and the hole gains up to 0.13 eV by exchange with itself.", "The remaining notes are on the crystal's structure and ground state.", "An estimate puts this formula's other structure higher. It rests on a stored DFT result in VASP's r²SCAN+rVV10, shifted by a fit to the scale of our DFT code's r²SCAN. Only the shift depends on a structure that a learned potential relaxed.", "At its size, the gap in r²SCAN is typically 20 to 40% too narrow, by our tests, and can be under half the real one."], "on_the_method": {"known_error": "This sort of defect wasn't checked systematically, but donors' levels deeper than 0.1 eV were 0.3 eV from measured ones on average, and anion vacancies' 0.5 eV."}}, "run_times": {"this_property": ["Our DFT code, r²SCAN single point (10 atoms, 98 k-points): 5 s on 4 vCPUs (AMD EPYC).", "Our DFT code, HSE06 single point with band energies (10 atoms, 128 k-points, bands at 1 k-point): 47 s on 16 vCPUs (AMD EPYC).", "Our DFT code, r²SCAN single point with band energies (10 atoms, 192 k-points, bands at 4 k-points): 5 s on 4 vCPUs (AMD EPYC).", "Our DFT code, r²SCAN DFPT Γ-point phonons, permittivity and Born charges with their ground state (10 atoms, 128 k-points, further k-points of its own for the field's response): 25 s on 16 vCPUs (AMD EPYC).", "pydefect, finite-size charge corrections, 12 runs: 2 to 4 s each on 4 vCPUs, summing to 35 s.", "Its runs, timed or not, include those on the perfect crystal, and the semilocal search for the defect's structures."]}}